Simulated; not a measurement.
{"material": "Hf0.5Zr0.5O2 with Be on 3.12% of the cation sites and compensating vacancies on 1.56% of the O sites, as a (111) film at +2% biaxial strain", "series": ["Hf0.5Zr0.5O2 with 1 X on cation sites and 1 anion vacancy, in a cell of 32 formula units, as a (111) film at +2% strain: the element X changes", "Hf0.5Zr0.5O2 with 1 Be on cation sites and 1 anion vacancy, in a cell of 32 formula units, as a (111) film: the strain changes", "Fluorite oxides with 1 Be on cation sites and 1 anion vacancy, in a cell of 32 formula units, as a (111) film at +2% strain: the host changes"], "method": "Plane-wave PAW DFT in our DFT code, with static nuclei, in a neutral periodic cell of 32 formula units, Zr16Hf15BeO63. Structures were searched with the learned potential PET-MAD, which also proposed the steps, and relaxed on r²SCAN+rVV10's forces at the k-point (¼, ¼, ¼). Values in r²SCAN, PBEsol and LDA are each relaxed again in that functional, on its own lattice, and HSE06's are single points on the r²SCAN+rVV10 structures. Energies, gaps and charges are taken on four k-points that include Γ, after a search for lower electronic states, which also tries spin in the main method, and in the others if the gap is narrow. A gap is between the last filled and the first empty level there, a defect's included. The smooth cutoff is centred at 570 eV, or 510 eV in HSE06. The film is a bulk cell with no surfaces, whose plane is held at this strain from the same composition's stress-free polar phase (positive is tensile). It can stretch and shear out of that plane. The polar phase's long axis is a, its polar and spacer layers alternate along b, and its polar axis is c. Space groups are those of the pure oxides. The starting state was tested for a plateau by relaxing its atoms further, towards 0.001 eV/Å, and then its cell if they moved, and any fall of over 0.5 meV per formula unit was kept. The reversed states and any minimum on a route weren't tested so. The cations are in one fixed quasi-random arrangement. Coordinations are Hoppe's effective ones, with their weighted bond lengths. The dopants' and vacancies' sites aren't searched again in the reversed state, so it can differ in energy. Uniform reversal is a climbing elastic band on which the rows of anions along c are held in step, as is the ions' net shift along a and b. The atoms are otherwise free. A barrier is its top over the starting state. That top wasn't tested for a second unstable direction, so a lower way may lie beside it. The polarisation is half the charge that a reversal moves along c, by Berry phases. Those phases, and the images' and the reversed state's energies, are at (¼, ¼, ¼). The steepest slope is the field along c at which the band's own path would run downhill throughout. Nothing is relaxed in a field, so it only estimates the intrinsic coercive field. Real films switch by nuclei and moving walls, at lower fields. The free path holds no atoms, and its barrier depends on the cell's size. It was searched with PET-MAD, on which its way between the saddles rests. The other methods have only the saddle that is highest in the main one.", "known_errors": ["The checks against measurements give mean differences, for r²SCAN+rVV10 unless another method is named. Our marks were set beforehand. A value's is in brackets, and changes between compositions or stresses have to be within 50% of their size, with 80% going the right way.", "The polarisation by the tetragonal route, against spontaneous ones inferred from Y-doped HfO2 films: 12% off on 3 values (mark 20%). This met our marks.", "That polarisation, against √3 times the remanent one of (111) HfO2 films with Ce, Y or Zr: 2.1 times as large on 5 values (mark 20%); the changes are 46% off; 2 of 2 go the right way. This missed our marks. A remanent value counts only the part of a film that is polar and switches.", "The steepest slope of a uniform reversal's energy against its polarisation, on the route where it's least, against the coercive fields along c of (111) HfO2 films with Ce, Y or Zr: 7.7 times as large on 5 values (mark 50%). This missed our marks. Films switch by nuclei and moving walls.", "Barriers have no measured values. Other dopants weren't checked, nor the effects of vacancies or strain.", "VASP's r²SCAN+rVV10 differs by 4% on 22 barriers (of 74 meV per formula unit on average).", "In undoped crystals, on 24 barriers (of 106 meV per formula unit on average), the differences from the RPA are 5% for r²SCAN+rVV10, 7% for r²SCAN, 5% for PBEsol, 9% for LDA and 12% for HSE06.", "The free path is searched twice, the second time harder, and the lower sound one is kept. ", "Our DFT code warns that the Berry phases' mesh is coarse, but 2×2×4 k-points changed 15 polarisations by 0.3% at most.", "Another quasi-random arrangement of the dopants changed 48 uniform barriers by 11% on average, and 37 meV per formula unit at most."], "doubts": ["Some of these results are doubtful; see the notes after them."], "starting_state": {"r²SCAN+rVV10": {"a_b_c_A": [5.282, 5.087, 5.107], "angles_deg": [91.4, 91.6, 91.3], "volume_per_cation_site_A3": 34.27, "by_element": {"Be": {"coordination": 3.0, "bond_A": 1.562, "bader_charge_e": 1.75}, "Hf": {"coordination": 6.6, "bond_A": 2.134, "bader_charge_e": 2.73}, "Zr": {"coordination": 6.5, "bond_A": 2.15, "bader_charge_e": 2.69}, "O": {"coordination": 3.2, "bond_A": 2.114, "bader_charge_e": -1.36}}, "mean_anion_shifts_from_fluorite_A": {"tetragonal_along_a": 0.353, "polar_along_c": 0.204, "antipolar_along_c": 0.243}, "mean_stress_in_the_plane_GPa": 5.9}, "gap_eV": {"r²SCAN+rVV10": 4.28, "HSE06": 5.45}}, "uniform_reversal": {"by the tetragonal structure": {"motion": "The threefold oxygens go back through their fluorite sites, and the same layers end polar.", "barrier_meV_per_formula_unit": {"r²SCAN+rVV10": 34.2, "r²SCAN": 33.6, "PBEsol": 31.7, "LDA": 30.0, "HSE06": 33.8}, "polarisation_uC_per_cm2": {"r²SCAN+rVV10": 39.4, "r²SCAN": 37.3, "PBEsol": 40.6, "LDA": 42.2}, "reversed_state's_energy_meV_per_formula_unit": {"r²SCAN+rVV10": 25.0, "r²SCAN": 23.6, "PBEsol": 22.9, "LDA": 24.2}, "no_field": "In r²SCAN+rVV10, r²SCAN, PBEsol and LDA the band takes another way, or is too irregular for one.", "r²SCAN+rVV10": {"band": "It began as a straight one by the undistorted tetragonal structure, since a band by way of the relaxed tetragonal minimum was higher.", "polarisation_normal_to_the_film_uC_per_cm2": 22.4, "anions'_mean_travel_against_the_cations_A": 0.437, "effective_charge_of_an_anion_over_that_travel_e": -1.96, "images": {"charge_switched_uC_per_cm2": [0.0, 0.2, 0.8, 8.2, 15.4, 22.7, 28.7, 34.6, 40.5, 46.5, 53.3, 60.3, 66.9, 73.1, 78.9], "energy_meV_per_formula_unit": [0.0, 13.1, 18.3, 22.3, 30.5, 34.0, 32.7, 29.2, 25.8, 26.8, 30.8, 33.0, 31.6, 27.6, 25.0], "largest_force_left_eV_per_A": 0.08}}, "top": {"r²SCAN+rVV10": {"a_b_c_A": [5.243, 5.098, 5.099], "angles_deg": [91.4, 92.1, 91.7], "volume_per_cation_site_A3": 34.02, "by_element": {"Be": {"coordination": 3.0, "bond_A": 1.543, "bader_charge_e": 1.75}, "Hf": {"coordination": 6.2, "bond_A": 2.124, "bader_charge_e": 2.73}, "Zr": {"coordination": 6.3, "bond_A": 2.143, "bader_charge_e": 2.69}, "O": {"coordination": 3.1, "bond_A": 2.107, "bader_charge_e": -1.36}}, "mean_anion_shifts_from_fluorite_A": {"tetragonal_along_a": 0.307, "polar_along_c": 0.071, "antipolar_along_c": 0.088}, "mean_stress_in_the_plane_GPa": 3.5}, "gap_eV": {"r²SCAN+rVV10": 4.44, "HSE06": 5.6}}}, "with the layers changing roles": {"motion": "The spacer layers turn polar as the polar ones turn into spacers. Halfway is the Pbcn structure, or the tetragonal one where the antipolar shift vanishes.", "barrier_meV_per_formula_unit": {"r²SCAN+rVV10": 67.7, "HSE06": 38.8}, "HSE06_along_the_band": {"about": "The r²SCAN+rVV10 top is image 6, where the start is 0. HSE06 was run on each inner image whose r²SCAN+rVV10 energy over the start is positive and exceeds 80% of HSE06's at that top, and its highest counts as its top. Its own path wasn't relaxed.", "energy_by_image_meV_per_formula_unit": {"5": 34.6, "6": 38.8, "7": 24.8, "8": 27.9, "9": 26.3}}, "another_way": "In r²SCAN+rVV10 this band keeps an antipolar shift halfway, as the Pbcn structure does. A second band to the same state, begun by the tetragonal structure, has a barrier of 31.6 meV per formula unit. So this route's other values aren't for the lowest way to that state. It's also under the other routes' barriers to reversal.", "polarisation_uC_per_cm2": {"r²SCAN+rVV10": 41.8, "r²SCAN": 39.4, "PBEsol": 42.4, "LDA": 44.7}, "steepest_slope_as_a_field_there_and_back_MV_per_cm": {"r²SCAN+rVV10": [26.3, 13.0], "PBEsol": [31.2, 13.1]}, "reversed_state's_energy_meV_per_formula_unit": {"r²SCAN+rVV10": 0.0, "r²SCAN": -0.1, "PBEsol": 0.8, "LDA": 2.2}, "no_field": "In r²SCAN and LDA the band takes another way, or is too irregular for one.", "antipolar_shift_near_halfway_A": {"r²SCAN+rVV10": 0.26, "r²SCAN": 0.31, "PBEsol": 0.29, "LDA": 0.0}, "r²SCAN+rVV10": {"polarisation_normal_to_the_film_uC_per_cm2": 23.7, "anions'_mean_travel_against_the_cations_A": 0.45, "effective_charge_of_an_anion_over_that_travel_e": -2.02, "images": {"charge_switched_uC_per_cm2": [0.0, -0.2, 1.0, 4.3, 10.5, 15.7, 32.8, 46.4, 53.7, 60.9, 68.5, 76.2, 83.6], "energy_meV_per_formula_unit": [0.0, 0.1, 0.7, 3.7, 24.0, 47.1, 67.7, 62.0, 57.8, 47.2, 28.8, 8.7, 0.0], "largest_force_left_eV_per_A": 0.06}}, "top": {"r²SCAN+rVV10": {"a_b_c_A": [5.45, 5.057, 5.149], "angles_deg": [91.3, 89.2, 89.7], "volume_per_cation_site_A3": 35.47, "by_element": {"Be": {"coordination": 3.0, "bond_A": 1.574, "bader_charge_e": 1.76}, "Hf": {"coordination": 5.7, "bond_A": 2.089, "bader_charge_e": 2.73}, "Zr": {"coordination": 5.7, "bond_A": 2.107, "bader_charge_e": 2.7}, "O": {"coordination": 2.8, "bond_A": 2.074, "bader_charge_e": -1.36}}, "mean_anion_shifts_from_fluorite_A": {"tetragonal_along_a": 0.441, "polar_along_c": 0.039, "antipolar_along_c": 0.264}, "mean_stress_in_the_plane_GPa": 3.0}, "gap_eV": {"r²SCAN+rVV10": 4.41, "HSE06": 5.61}}}, "across the cation planes": {"motion": "The threefold oxygens go on through a plane of cations, by the Pbcm structure. That moves charge the opposite way to the other two routes.", "barrier_meV_per_formula_unit": {"r²SCAN+rVV10": 159.0, "r²SCAN": 169.1, "PBEsol": 157.8, "LDA": 159.9, "HSE06": 184.7}, "polarisation_uC_per_cm2": {"r²SCAN+rVV10": 75.2, "r²SCAN": 76.7, "PBEsol": 74.9, "LDA": 74.6}, "steepest_slope_as_a_field_there_and_back_MV_per_cm": {"r²SCAN+rVV10": [15.3, 14.5], "PBEsol": [15.4, 14.9], "LDA": [16.0, 15.5]}, "reversed_state's_energy_meV_per_formula_unit": {"r²SCAN+rVV10": 2.9, "r²SCAN": 2.2, "PBEsol": 2.3, "LDA": 3.6}, "no_field": "In r²SCAN the band takes another way, or is too irregular for one.", "r²SCAN+rVV10": {"polarisation_normal_to_the_film_uC_per_cm2": 42.7, "anions'_mean_travel_against_the_cations_A": 0.837, "effective_charge_of_an_anion_over_that_travel_e": -1.95, "images": {"charge_switched_uC_per_cm2": [0.0, 6.8, 13.0, 23.0, 37.9, 55.0, 74.2, 95.5, 114.6, 130.6, 143.6, 147.1, 150.4], "energy_meV_per_formula_unit": [0.0, 18.5, 30.2, 43.9, 88.8, 137.4, 158.3, 135.6, 84.4, 37.8, 20.4, 20.9, 2.9], "largest_force_left_eV_per_A": 0.08}}, "top": {"r²SCAN+rVV10": {"a_b_c_A": [5.333, 5.028, 5.048], "angles_deg": [92.8, 91.6, 91.4], "volume_per_cation_site_A3": 33.77, "by_element": {"Be": {"coordination": 3.0, "bond_A": 1.564, "bader_charge_e": 1.76}, "Hf": {"coordination": 6.1, "bond_A": 2.125, "bader_charge_e": 2.72}, "Zr": {"coordination": 5.9, "bond_A": 2.131, "bader_charge_e": 2.67}, "O": {"coordination": 2.9, "bond_A": 2.09, "bader_charge_e": -1.35}}, "mean_anion_shifts_from_fluorite_A": {"tetragonal_along_a": 0.343, "polar_along_c": 0.613, "antipolar_along_c": 0.614}, "mean_stress_in_the_plane_GPa": 7.4}, "gap_eV": {"r²SCAN+rVV10": 3.99, "HSE06": 5.08}}}}, "easiest_uniform_route": {"r²SCAN+rVV10": "with the layers changing roles", "note": "r²SCAN+rVV10 counts the second band with the layers changing roles. The other methods have only the first bands."}, "lowest_free_path_found": {"search": "PET-MAD relaxed 14 paths, towards 3 reversed states. The one that was kept, by its r²SCAN+rVV10 top, began as the route with the layers changing roles, taken as a moving front. It has 2 high summits in PET-MAD, of which r²SCAN+rVV10 refined 1. No path began from the second, lower band with the layers changing roles, which might have led to a lower one.", "barrier_meV_per_formula_unit": {"r²SCAN+rVV10": 23.3, "r²SCAN": 19.7, "PBEsol": 21.0, "LDA": 24.2, "HSE06": 20.3}, "r²SCAN+rVV10": {"barrier_eV_per_cell": 0.75, "barrier_over_the_lowest_uniform_one": 0.74, "rows_of_oxygen_at_the_top": {"under a fifth of the way": 1, "on their way": 8, "over four fifths of the way": 7}}, "top": {"r²SCAN+rVV10": {"a_b_c_A": [5.269, 5.102, 5.079], "angles_deg": [91.6, 92.0, 91.3], "volume_per_cation_site_A3": 34.09, "by_element": {"Be": {"coordination": 3.0, "bond_A": 1.559, "bader_charge_e": 1.75}, "Hf": {"coordination": 6.2, "bond_A": 2.113, "bader_charge_e": 2.73}, "Zr": {"coordination": 6.4, "bond_A": 2.141, "bader_charge_e": 2.69}, "O": {"coordination": 3.1, "bond_A": 2.102, "bader_charge_e": -1.36}}, "mean_anion_shifts_from_fluorite_A": {"tetragonal_along_a": 0.335, "polar_along_c": -0.124, "antipolar_along_c": 0.153}, "mean_stress_in_the_plane_GPa": 2.0}, "gap_eV": {"r²SCAN+rVV10": 4.4, "HSE06": 5.57}}}, "changes": {"from": "Hf0.5Zr0.5O2 with Be on 3.12% of the cation sites and compensating vacancies on 1.56% of the O sites, as a (111) film at 0% biaxial strain", "the barrier to uniform reversal by the tetragonal structure, in meV per formula unit": {"r²SCAN+rVV10": -9.4, "r²SCAN": -9.5, "PBEsol": -9.3, "LDA": -8.7, "HSE06": -10.0, "methods_agree_on_the_sign": "yes"}, "the barrier to uniform reversal with the layers changing roles, in meV per formula unit": "Not compared, as the two cases' bands pass by different structures halfway.", "the barrier to uniform reversal across the cation planes, in meV per formula unit": {"r²SCAN+rVV10": 13.0, "r²SCAN": 11.8, "PBEsol": 10.8, "LDA": 14.1, "HSE06": 10.6, "methods_agree_on_the_sign": "yes"}, "the barrier on the lowest free path found, in meV per formula unit": {"r²SCAN+rVV10": -6.8, "r²SCAN": -10.8, "PBEsol": -7.5, "LDA": -1.4, "HSE06": -10.6, "methods_agree_on_the_sign": "too close to tell", "note": "The two paths lead to different reversed states, by different routes, which the methods can rank differently."}, "the polarisation that reverses by the tetragonal structure, in μC/cm²": {"r²SCAN+rVV10": -7.4, "r²SCAN": -7.6, "PBEsol": -6.7, "LDA": -6.9, "methods_agree_on_the_sign": "yes"}, "the polarisation that reverses across the cation planes, in μC/cm²": {"r²SCAN+rVV10": 3.9, "r²SCAN": 4.2, "PBEsol": 3.9, "LDA": 3.7, "methods_agree_on_the_sign": "yes"}}, "r²SCAN+rVV10_structure_at_the_top_by_the_tetragonal_structure": {"cell_A": [[10.485, -0.086, -0.168], [-0.213, 10.192, -0.168], [-0.213, -0.086, 10.195]], "fractional_positions": {"Be": "0.9533 0.9772 0.1148", "Hf": "0.0097 0.0127 0.5039; 0.9961 0.2498 0.7722; 0.0095 0.5010 0.5039; 0.0031 0.7521 0.2665; 0.2578 0.2435 0.4989; 0.2588 0.7491 0.5015; 0.4914 0.2531 0.2590; 0.4975 0.2535 0.7557; 0.5030 0.5013 0.0064; 0.5091 0.5087 0.5060; 0.4942 0.7463 0.2609; 0.7444 0.0107 0.7512; 0.7542 0.2437 0.0002; 0.7600 0.2443 0.5008; 0.7443 0.7404 0.0145", "Zr": "0.0000 0.2509 0.2515; 0.0041 0.5152 0.0107; 0.0132 0.7429 0.7482; 0.2395 0.0065 0.2452; 0.2350 0.0017 0.7530; 0.2556 0.2325 0.9960; 0.2442 0.5021 0.2513; 0.2394 0.4902 0.7578; 0.2609 0.7427 0.9950; 0.5081 0.0049 0.0051; 0.5041 0.0064 0.5085; 0.5003 0.7470 0.7518; 0.7345 0.0047 0.2581; 0.7451 0.4952 0.2585; 0.7492 0.5009 0.7588; 0.7634 0.7477 0.5098", "O": "0.1555 0.1568 0.1463; 0.1029 0.1303 0.3800; 0.1507 0.1270 0.6215; 0.1165 0.1296 0.8683; 0.0793 0.4052 0.1569; 0.1591 0.3844 0.3996; 0.0803 0.3851 0.6508; 0.1504 0.3768 0.9011; 0.1477 0.6459 0.1343; 0.1050 0.6285 0.3837; 0.1516 0.6320 0.6337; 0.1062 0.6171 0.8788; 0.0722 0.9066 0.1595; 0.1606 0.8799 0.3912; 0.0902 0.8829 0.6348; 0.1544 0.8606 0.8776; 0.3995 0.1173 0.1311; 0.3541 0.1177 0.3808; 0.3994 0.1211 0.6307; 0.3600 0.1016 0.8838; 0.3355 0.3636 0.1481; 0.4081 0.3638 0.4014; 0.3340 0.3564 0.6522; 0.4053 0.3548 0.8989; 0.3974 0.6166 0.1335; 0.3561 0.6189 0.3836; 0.3997 0.6160 0.6305; 0.3563 0.6059 0.8843; 0.3331 0.8654 0.1421; 0.4104 0.8615 0.3965; 0.3437 0.8644 0.6460; 0.4210 0.8504 0.9008; 0.6476 0.1313 0.1315; 0.6023 0.1289 0.3799; 0.6479 0.1392 0.6313; 0.6033 0.1296 0.8805; 0.5838 0.3845 0.1490; 0.6563 0.3819 0.3992; 0.5827 0.3970 0.6545; 0.6547 0.3838 0.8991; 0.6448 0.6254 0.1374; 0.6055 0.6319 0.3848; 0.6527 0.6352 0.6362; 0.6041 0.6300 0.8877; 0.5883 0.8787 0.1491; 0.6622 0.8856 0.4043; 0.5919 0.8923 0.6534; 0.6853 0.8928 0.9056; 0.8981 0.1135 0.1315; 0.8551 0.1147 0.3829; 0.8991 0.1157 0.6305; 0.8510 0.1369 0.8710; 0.8360 0.3595 0.1480; 0.9057 0.3619 0.3978; 0.8299 0.3600 0.6502; 0.8996 0.3844 0.8927; 0.8931 0.6249 0.1352; 0.8560 0.6170 0.3854; 0.9021 0.6103 0.6315; 0.8600 0.6551 0.8821; 0.8416 0.8728 0.1419; 0.9107 0.8599 0.4060; 0.8452 0.8563 0.6770"}}, "notes_on_the_results": {"doubts": ["In LDA the band with the layers changing roles settled on another way than in r²SCAN+rVV10, so its top (29.7 meV per formula unit) isn't counted as this route's barrier.", "The free path's top lies at 1.59 eV a cell in PET-MAD and 0.74 in r²SCAN+rVV10, where an atom has moved 0.56 Å from the path. So the search is a poor guide here, and it wasn't tested that this saddle still joins the two states."]}, "run_times": ["tighter r²SCAN+rVV10 relaxations of the phases in our DFT code, 6 runs (95 atoms): 56 to 90 s each on 8 vCPUs (AMD EPYC, AMD EPYC 9755).", "one route's r²SCAN+rVV10 relaxations and elastic bands in our DFT code, with starts and steps from PET-MAD, 5 runs (95 atoms): 724 to 4,042 s each on 8 vCPUs (AMD EPYC 9755, Intel Xeon Platinum 8375C).", "a search for paths with PET-MAD, and its r²SCAN+rVV10 saddles in our DFT code, 2 runs (95 atoms): 1,298 to 2,100 s each on 16 vCPUs (AMD EPYC 9755, Intel Xeon Platinum 8488C).", "r²SCAN+rVV10 single points in our DFT code, with a search for lower electronic states and Bader charges (95 atoms): 2,257 s on 8 vCPUs (AMD EPYC 9755).", "the phases, bands and saddle relaxed again in r²SCAN, in our DFT code, with steps from PET-MAD (95 atoms): 3,168 s on 8 vCPUs (AMD EPYC 9755).", "tighter r²SCAN relaxations of the phases in our DFT code (95 atoms): 406 s on 8 vCPUs (AMD EPYC 9755).", "r²SCAN single points in our DFT code, with a search for lower electronic states (95 atoms): 1,156 s on 8 vCPUs (AMD EPYC 9755).", "the phases, bands and saddle relaxed again in PBEsol, in our DFT code, with steps from PET-MAD (95 atoms): 1,785 s on 8 vCPUs (AMD EPYC 9755).", "tighter PBEsol relaxations of the phases in our DFT code (95 atoms): 249 s on 8 vCPUs (AMD EPYC 9755).", "PBEsol single points in our DFT code, with a search for lower electronic states (95 atoms): 216 s on 8 vCPUs (AMD EPYC 9755).", "the phases, bands and saddle relaxed again in LDA, in our DFT code, with steps from PET-MAD (95 atoms): 2,136 s on 8 vCPUs (AMD EPYC 9755).", "tighter LDA relaxations of the phases in our DFT code (95 atoms): 239 s on 8 vCPUs (AMD EPYC 9755).", "LDA single points in our DFT code, with a search for lower electronic states (95 atoms): 248 s on 8 vCPUs (AMD EPYC 9755).", "HSE06 single points in our DFT code, with a search for lower electronic states, 2 runs (95 atoms): 45 to 74 s each on one H100.", "r²SCAN+rVV10 single points in our DFT code, with a search for lower electronic states and Berry phases (95 atoms): 2,768 s on 8 vCPUs (AMD EPYC 9755).", "r²SCAN single points in our DFT code, with a search for lower electronic states and Berry phases (95 atoms): 2,652 s on 8 vCPUs (AMD EPYC 9755).", "PBEsol single points in our DFT code, with a search for lower electronic states and Berry phases (95 atoms): 624 s on 8 vCPUs (AMD EPYC 9755).", "LDA single points in our DFT code, with a search for lower electronic states and Berry phases (95 atoms): 752 s on 8 vCPUs (AMD EPYC 9755).", "r²SCAN+rVV10 single points in our DFT code, with a search for lower electronic states (95 atoms): 266 s on 8 vCPUs (AMD EPYC 9755)."]}